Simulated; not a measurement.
{"formula": "Sc2FeAgC", "space_group": "P4/mmm", "property": "relaxed structure and formation energy", "method": {"name": "r²SCAN", "program": "dft", "known_error": "On magnetic metals in our tests, it missed measured formation enthalpies by 0.08 eV per atom and volumes by 2% on average. Its competing phases and elements may have used any of our builds. Put on one zero, their energies agreed within 0.13 meV per atom in nine of ten, but about one magnetic run in fifty ended in another state."}, "notes": ["A learned potential took the relaxation's first steps, and DFT finished it. No distortion of lower symmetry was looked for, except any that an order of spins or orbitals brings, so the crystal may be unstable against one.", "The hull is built from a list of measured and predicted phases of these elements, in the same method. Most of those were relaxed by a learned potential and then loosely by DFT, which in a few left the potential's cell as it was.", "In our tests the cohesive energies of 22 transition metals missed by 0.4 eV per atom on average, and a compound carries its elements' errors in proportion.", "The states at the Fermi level are averaged over about 0.1 eV.", "Our list of phases has no other structure of this formula, so none was compared.", "r²SCAN puts the magnetic metals Cr, Fe and Co too low in energy beside many of their compounds, so one that has been made can seem unstable, most of all where that element is among its competing phases. In our tests, the formation energies of CoSb, Co₂P, Zr₂Co, HfCo₂, FeGe, FeSi and Cr₃Si lay about 0.1 to 0.2 eV per atom above measured ones, but those of Pt's alloys with Cr or Fe (CrPt₃, FePt, FePt₃ and Fe₃Pt) lay about as far below.", "r²SCAN can give a metal moments that are too large, or that the real one lacks, and can choose the wrong order."], "values": {"formation_energy_eV_per_atom": -0.375, "energy_above_hull_meV_per_atom": 29, "cohesive_energy_eV_per_atom": 5.02, "band_gap_eV": 0.0, "states_at_fermi_level_per_eV_per_atom": 0.34, "unenhanced_sommerfeld_coefficient_mJ_per_K2_per_mol_of_atoms": 0.8, "density_g_per_cm3": 5.61, "volume_Å3_per_atom": 15.73, "magnetic_order": "antiferromagnetic", "kind_of_order_is_decided_in_this_method": true, "net_moment_μB_per_formula_unit": 0.0, "dimensions_of_bonding": 3, "is_polar": false, "nearest_neighbours_Å": {"Fe–C": 1.85, "Sc–C": 2.3, "Sc–Ag": 2.96}, "neighbours": {"Sc": "2 C at 2.30 Å (180° apart), 4 Fe at 2.96 Å, 4 Ag at 2.96 Å and 4 Sc at 3.26 Å", "Fe": "2 C at 1.85 Å (180° apart), 8 Sc at 2.96 Å and 4 Ag at 3.26 Å", "Ag": "8 Sc at 2.96 Å and 4 Fe at 3.26 Å", "C": "2 Fe at 1.85 Å (180° apart) and 4 Sc at 2.30 Å [CFe₂Sc₄ octahedron]"}, "shortest_distances_of_other_pairs_Å": {"Fe–Fe": 3.71, "Ag–Ag": 3.71}, "lowest_mixture_of_other_formulas": [{"formula": "Sc4C3", "space_group": "I-43d", "share_of_atoms": 0.467, "formation_energy_eV_per_atom": -0.641, "structure_is_from": "the Materials Project"}, {"formula": "ScAg2", "space_group": "I4/mmm", "share_of_atoms": 0.3, "formation_energy_eV_per_atom": -0.292, "structure_is_from": "the Materials Project"}, {"formula": "Sc6Fe23", "space_group": "Fm-3m", "share_of_atoms": 0.161, "formation_energy_eV_per_atom": -0.105, "structure_is_by_analogy": true}, {"formula": "Fe", "share_of_atoms": 0.072}], "energy_above_that_mixture_meV_per_atom": 29}, "structure": {"cell": {"a": 4.606, "c": 3.708}, "sites": [["Sc", "2e", 0, 0.5, 0.5], ["Fe", "1a", 0, 0, 0], ["Ag", "1c", 0.5, 0.5, 0], ["C", "1b", 0, 0, 0.5]], "relaxed_in": "r²SCAN", "before_relaxation": {"source": "a calculated one from the Alexandria database", "space_group": "P4/mmm", "cell": {"a": 4.631, "c": 3.64}, "sites": [["Sc", "2e", 0, 0.5, 0.5], ["Fe", "1a", 0, 0, 0], ["Ag", "1c", 0.5, 0.5, 0], ["C", "1b", 0, 0, 0.5]]}}, "notes_on_the_results": {"notes": ["The formation energy is relative to hcp Sc (ferromagnetic in r²SCAN, unlike the real metal; the moments lower that metal by about 40 meV per Sc atom), ferromagnetic bcc Fe, fcc Ag and graphite."]}, "run_times": {"relaxation_and_ground_state": ["The learned potential PET-OMat, first guess at the structure, which DFT may not use (5 atoms): 9 s on 4 vCPUs (AMD EPYC).", "r²SCAN single point, 26 runs: from 8 s (5 atoms, 588 k-points, light settings) to 34 s (10 atoms, 288 k-points, spin-polarised, light settings) on 4 vCPUs (AMD EPYC), summing to 7.2 min.", "r²SCAN single point, 7 runs (spin-polarised): from 9 s (20 atoms, 147 k-points, light settings) to 22 s (20 atoms, 192 k-points, light settings) on 16 vCPUs (AMD EPYC), summing to 1.9 min.", "r²SCAN relaxation, 3 runs (5 atoms, spin-polarised): from 20 s (448 k-points, 5 steps) to 26 s (432 k-points, 7 steps) on 4 vCPUs (AMD EPYC), summing to 67 s.", "r²SCAN relaxation, 2 runs (10 atoms, spin-polarised, 5 steps): 12 s (256 k-points) and 14 s (216 k-points) on 16 vCPUs (AMD EPYC).", "r²SCAN single point with band energies (10 atoms, 576 k-points, bands at 129 k-points, spin-polarised): 16 s on 16 vCPUs (AMD EPYC).", "Together these used 75 vCPU-minutes."]}}